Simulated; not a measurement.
{"formula": "Li2SrBe4O6", "space_group": "P4/ncc", "property": "band gap", "method": {"name": "HSE06, without phonons or spin–orbit coupling, but for the values that name the coupling", "program": "dft", "known_error": "In our tests on four oxides of alkali or alkaline-earth metals to which it gave over 4 eV, HSE06 was 1.0 to 1.7 eV narrower than the measured band gap."}, "notes": ["HSE06's band edges were sought on its k-mesh, at points where the ground state's bands lie at or near their edges, and where its own levels pointed to a narrower gap. So a place that symmetry doesn't fix is usually taken from those bands, and is only rough.", "Coordinates of k are in the reciprocal axes of the conventional cell.", "In hindsight, the tests on four oxides probably overstate HSE06's error by about a fifth, since for Li₂O and CaO they set its indirect gap against a measured one that is probably direct. With its direct gaps for those two, HSE06 is about 0.8 to 1.35 eV too narrow."], "structure": {"origin_choice": 2, "cell": {"a": 7.15, "c": 8.895}, "sites": [["Li", "8f", 0.131, 0.869, 0.25], ["Sr", "4c", 0.25, 0.25, 0.1526], ["Be", "16g", 0.0309, 0.6194, 0.0782], ["O", "8f", 0.5916, 0.4084, 0.25], ["O", "16g", 0.0036, 0.6622, 0.5421]], "relaxed_in": "r²SCAN", "starting_structure": "a calculated one from the Open Quantum Materials Database"}, "values": {"band_gap_eV": 7.25, "gap_type": "indirect, but nearly direct", "valence_top_at": "near k = (0.5, 0.5, 0.39)", "conduction_bottom_at": "near k = (0, 0, 0.44)", "least_direct_gap_eV": 7.28, "least_direct_gap_at": "near k = (0, 0, 0.44)", "band_gap_with_spin_orbit_eV": 7.25}, "ground_state": {"method": "r²SCAN", "program": "dft", "energy_above_hull_meV_per_atom": 0, "band_gap_eV": 6.15, "magnetic_order": "none"}, "notes_on_the_results": {"notes": ["Spin–orbit coupling doesn't change the gap in r²SCAN on this structure, and so is taken not to change HSE06's."]}, "run_times": {"this_property": ["HSE06 single point with band energies (52 atoms, 3×3×3 k-mesh, bands at 8 k-points): 70 s on 16 vCPUs (Intel Xeon).", "r²SCAN+SOC single point with band energies (52 atoms, 36 k-points, with a search for the band edges over many further k-points): 34 s on 16 vCPUs (Intel Xeon).", "Together these used 28 vCPU-minutes.", "Of these, the runs added for a study of the band edges with spin–orbit coupling (methods run: r²SCAN+SOC) used 9.1 vCPU-minutes.", "A calculation may also rest on runs that weren't added for it."]}}